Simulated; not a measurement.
{"formula": "Ba3ZnNb2O9", "space_group": "P-3m1", "property": "point defect", "of": {"defect": "N on O's site", "site": ["O", "6i", 0.1722, 0.8278, 0.6757]}, "method": {"name": "DD-RSH-CAM supercell at one k-point, with the atoms held where r²SCAN left them after a search in PBEsol, and corrected for its size", "program": "VASP 6.6.1, with our DFT code for the band gap and the permittivities, and pydefect 0.10.1 for the correction", "known_error": "Four deep acceptors' levels were 0.4 to 1.2 eV deeper than measured."}, "notes": ["The remaining notes are on the crystal's structure and ground state.", "In a wide-gap oxide of Ti, V, Nb, Ta, Mo or W, the gap in r²SCAN is typically 0 to 15% below the measured edge of absorption, by our tests."], "caution": "Some of these results are doubtful; see the notes after them.", "values": {"host_band_gap_eV": 5.37, "stable_charges": [3, 2, -1], "further_charges_may_be_stable": true, "transition_levels": [{"charges": "+3/+2", "above_valence_band_eV": 2.03, "below_conduction_band_eV": 3.34}, {"charges": "+2/-1", "above_valence_band_eV": 2.55, "below_conduction_band_eV": 2.82}]}, "structure": {"cell": {"a": 5.789, "c": 7.11}, "sites": [["Ba", "1a", 0, 0, 0], ["Ba", "2d", "1/3", "2/3", 0.3352], ["Zn", "1b", 0, 0, 0.5], ["Nb", "2d", "1/3", "2/3", 0.8227], ["O", "3e", 0.5, 0, 0], ["O", "6i", 0.1722, 0.8278, 0.6757]], "relaxed_in": "r²SCAN", "starting_structure": "a calculated one from the Materials Project"}, "ground_state": {"method": "r²SCAN", "program": "our DFT code", "energy_above_hull_meV_per_atom": 0, "magnetic_order": "none"}, "notes_on_the_results": {"notes": ["Charges from +3 to −1 were calculated, in a supercell of 90 atoms whose images lie 10.0 Å apart. There, at one mean-value k-point, away from Γ, VASP relaxed 21 defect structures with PBEsol, and then, with r²SCAN, the best at each charge that the defect held. A relaxation stops, often at its first step in the second functional, once it is predicted to gain under 4 meV more in the first or 8 meV in the second, and that gain is counted. One that runs out of steps may have up to 50 meV left. The size correction (after Kumagai and Oba) uses a static permittivity of 36 to 60 by axis. Of two sites it is on the one that is lowest at a charge of −1, by 0.09 eV in PBEsol. Its other charges were started only there, and on another site its levels may differ.", "VASP then ran DD-RSH-CAM on five of the defect's structures and on the perfect cell, with the atoms held. Those are the states that were stable in r²SCAN or might become so, and the hybrid hasn't tested any other charge. The valence-band top is the perfect cell's highest level, moved by r²SCAN's step from its k-point to the true top, and the gap of 5.4 eV is DD-RSH-CAM's by our DFT code. DD-RSH-CAM's share of exact exchange falls from 100% at short range to 21% at long range, which is the inverse of the crystal's electronic permittivity, and is half way between at 0.3 Å. Where a band edge is made of d levels whose shell isn't full, DD-RSH-CAM's gap can be far too wide: by 1 to 3 eV in the monoxides from MnO to NiO (Liu et al., 2020, J. Phys.: Condens. Matter 32, 015502). In our tests it is 0.7 eV too wide in TiO₂, whose shell is empty, and in LiCoO₂, whose cobalt has no moment, it is 6.5 eV where HSE06 gives 4.2.", "As the Fermi level rises through the gap, the defect's charge goes from +3 to +2, then −1. (+3/+2) lies 2.03 eV above the valence-band top and 3.34 eV below the conduction-band bottom. (+2/−1) lies 2.55 eV above the valence-band top and 2.82 eV below the conduction-band bottom. It takes more than one electron at once (negative U), and there the charge +1 lies 0.12 eV higher and 0 lies 0.12 eV higher.", "Counting from the valence-band top, the study from r²SCAN's energies, in HSE06's gap of 4.4 eV, has (+3/+2) at 1.21 eV; (+2/−1) at 1.70 eV. That puts (+3/+2) 3.14 eV and (+2/−1) 2.65 eV below HSE06's conduction-band bottom.", "At a charge of −1, it has 1 Nb at 1.85 Å and 1 Zn at 2.00 Å, where O had 1 Nb at 1.92 Å and 1 Zn at 2.13 Å. At a charge of +2, with one unpaired electron and 63% of the atoms' spin on one N, it has 1 O at 1.36 Å and 1 Zn at 2.08 Å, where O had 1 Nb at 1.92 Å and 1 Zn at 2.13 Å (of which 1 Nb is now 2.21 Å away), and one O atom has moved 1.7 Å towards the defect's site. At a charge of +3, it has 2 O at 1.43 to 1.50 Å and 1 Nb at 2.02 Å, where O had 1 Nb at 1.92 Å and 1 Zn at 2.13 Å (of which 1 Zn is now 3.43 Å away), and lies 1.5 Å off the site, and one O atom has moved 0.8 Å towards the defect's site.", "At a charge of −1, DD-RSH-CAM leaves a force of 1.4 eV/Å, net of any in the perfect cell, on an atom, so that state might gain up to some tenths of an eV by relaxing.", "No charge more positive than +3 was calculated, though it may reach one, so a level may be missing. Only the nearest neighbours are listed, so longer bonds may be left out."]}, "run_times": {"this_property": ["Our DFT code, r²SCAN DFPT permittivity and Born charges with their ground state (15 atoms, 4×4×4 k-mesh, further k-points of its own for the field's response): 10 s on 16 vCPUs (AMD EPYC).", "Our DFT code, RPA@r²SCAN dielectric matrix at one q-point with its ground state (15 atoms, 9 k-points, 861 empty bands, 150 eV screening cutoff): 17 s on 16 vCPUs (AMD EPYC).", "Our DFT code, DD-RSH-CAM single point (15 atoms, 36 k-points): 28 s on 16 vCPUs (AMD EPYC).", "Our DFT code, DD-RSH-CAM's screened stand-in single point with band energies (15 atoms, 36 k-points, bands at 2 k-points): 46 s on 16 vCPUs (AMD EPYC).", "Our DFT code, r²SCAN single point (15 atoms, 4×4×4 k-mesh): 7 s on 4 vCPUs (AMD EPYC).", "Our DFT code, HSE06 single point with band energies (15 atoms, 36 k-points, bands at 2 k-points): 39 s on 16 vCPUs (AMD EPYC).", "Our DFT code, r²SCAN single point with band energies (15 atoms, 100 k-points, bands at 4 k-points): 12 s on 4 vCPUs (AMD EPYC).", "Our DFT code, r²SCAN DFPT Γ-point phonons, permittivity and Born charges with their ground state (15 atoms, 4×4×4 k-mesh, further k-points of its own for the field's response): 24 s on 16 vCPUs (AMD EPYC).", "pydefect, finite-size charge corrections, 27 runs: 2 to 4 s each on 4 vCPUs, summing to 75 s.", "Its runs, timed or not, include those on the perfect crystal, and the semilocal search for the defect's structures."]}}